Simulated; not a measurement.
{"formula": "TaWSi", "space_group": "Pnma", "property": "orbital make-up of the electronic states", "method": {"name": "r²SCAN, with Löwdin's projections of the states", "program": "our DFT code", "known_error": "In our tests on 61 crystals, our DFT code and VASP agreed within 0.05 eV on a centre and 1 point on a share nine times in ten, but another choice of orbitals often changes a share by 10 to 60% of itself, and typically moves a centre by 0.1 eV, or by 0.3 for an early metal's d and 0.7 for a metal's p."}, "notes": ["Our DFT code projects the states on free atoms' orbitals, made orthogonal by Löwdin's method, and our own script averages over energy, so counts and shares are approximate.", "A shell's centre is the mean energy of the middle 80% of its filled states, over all its element's atoms, and its marks are the means around their 10% and 90% points. Its count includes its share of the bonds, so a formally empty shell has one too.", "Energies are from the Fermi level, and states are counted down to −17 eV. A shell may have gaps between its marks, so its centre is a mean and needn't be a level. Weight in a distant band can pull a mark far out, and the centre too.", "Densities of states are of both spins, and are converged to about 5%, except beside narrow peaks and in dips. Those at the Fermi level are averaged over about 0.1 eV, so beside a steep edge they take in its tail.", "The rest of the states lies in shells that aren't named, such as most elements' outer s, or in no orbital, as between the atoms. Most metals' empty p shells aren't projected on, so their neighbours' counts and shares take in part of that weight.", "These states are calculated without spin–orbit coupling, which would split Ta 5d and W 5d."], "caution": "The crystal's structure or ground state is in some doubt; see the notes after the results.", "values": {"filled_shells": {"Ta 5d": {"electrons_per_atom": 4.1, "centre_eV": -3.14, "lower_mark_eV": -6.9, "upper_mark_eV": -0.7}, "W 5d": {"electrons_per_atom": 5.2, "centre_eV": -3.38, "lower_mark_eV": -6.6, "upper_mark_eV": -1.0}, "Si 3p": {"electrons_per_atom": 2.9, "centre_eV": -4.67, "lower_mark_eV": -7.0, "upper_mark_eV": -2.3}}, "states_at_the_fermi_level_per_eV_per_atom": 0.53, "mean_states_per_eV_per_atom_in_ranges_from_the_fermi_level": {"−1.5 to 0 eV": 0.35, "−0.3 to 0 eV": 0.53, "0 to 0.3 eV": 0.6, "0 to 1.5 eV": 0.58}, "shares_at_the_fermi_level_percent": {"W 5d": 45, "Ta 5d": 43, "Si 3p": 6, "the rest": 6}, "states_at_the_fermi_level_per_eV_per_atom_of_its_element": {"Ta 5d": 0.69, "W 5d": 0.72, "Si 3p": 0.091}}, "structure": {"cell": {"a": 6.755, "b": 3.398, "c": 8.045}, "sites": [["Ta", "4c", 0.0378, 0.25, 0.162], ["W", "4c", 0.1401, 0.25, 0.5618], ["Si", "4c", 0.2565, 0.25, 0.8572]], "relaxed_in": "r²SCAN", "starting_structure": "a calculated one from the Alexandria database"}, "ground_state": {"method": "r²SCAN", "program": "our DFT code", "energy_above_hull_meV_per_atom": 62, "magnetic_order": "none"}, "notes_on_the_results": {"notes": ["Within 1.5 eV of the Fermi level the density of states, per eV and atom and averaged over about 0.1 eV, is highest (0.82) at the upper end of that range. Within 1.5 eV of the Fermi level it is lowest (0.18) at −1.25 eV.", "The remaining notes are on the crystal's structure and ground state.", "The crystal lies 62 meV per atom above another structure of this formula, one from our own calculations in space group P-62m."]}, "run_times": {"this_property": ["Our DFT code, r²SCAN single point with density of states (12 atoms, 330 k-points, 1,520-point k-mesh for the density of states): 25 s on 16 vCPUs (AMD EPYC)."]}}